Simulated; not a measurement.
{"material": "amorphous Si₅₈Mg₃₄Ca₈ oxynitride with 24% N", "nominal_atomic_percent": {"Ca": 3.32, "Mg": 14.1, "N": 14.04, "O": 44.47, "Si": 24.06}, "how_its_cells_were_made": "The learned potential PET-MAD-S 1.6 cooled 6 melts of about 100 atoms (starting temperature 3700 to 4100 K) at 81 to 90 K/ps, with its pressure corrected to DFT's, to 45% of their starting temperature, and then to 300 K in a few ps. VASP, in r²SCAN+rVV10 without spin, then relaxed each glass's atoms and volume at 0 K. Springs kept the hot anions from pairing. So fast a quench leaves more disorder than a real glass has, and the composition may really crystallise or unmix.", "cell": "Number 3 of 6. One cell's values scatter about the glass's.", "atoms_in_the_cell": {"Ca": 3, "Mg": 14, "N": 14, "O": 44, "Si": 24}, "structure": {"method": "A learned potential's quench, last relaxed in r²SCAN+rVV10 by our DFT code.", "cubic_cell_side_angstrom": 10.602, "positions_angstrom": {"Ca": [[10.16, 7.65, 0.82], [2.89, 3.33, 2.85], [7.92, 1.56, 10.18]], "Mg": [[0.77, 3.77, 5.5], [7.48, 10.35, 2.63], [3.43, 8.66, 6.46], [4.62, 6.23, 7.87], [5.81, 2.8, 4.06], [6.0, 9.17, 8.68], [7.32, 5.03, 6.03], [9.78, 9.78, 7.04], [1.81, 10.13, 9.94], [4.82, 5.92, 2.17], [10.12, 8.67, 4.21], [0.86, 4.98, 0.14], [5.63, 3.51, 8.37], [5.85, 7.85, 4.9]], "N": [[10.58, 3.98, 9.1], [8.42, 3.23, 6.01], [1.42, 2.71, 7.08], [8.15, 0.36, 6.55], [7.56, 1.43, 3.96], [3.8, 5.91, 0.29], [3.36, 0.78, 0.35], [0.88, 4.55, 3.56], [3.39, 5.6, 3.58], [2.39, 3.57, 0.45], [3.52, 4.51, 8.43], [4.37, 6.9, 5.97], [0.3, 6.6, 9.26], [7.5, 3.72, 0.51]], "O": [[3.39, 0.12, 5.64], [8.88, 0.4, 1.24], [7.39, 6.1, 2.01], [4.64, 9.97, 7.51], [4.79, 7.7, 9.15], [0.45, 5.5, 6.64], [5.98, 1.72, 1.14], [7.42, 7.96, 8.22], [0.42, 9.37, 8.55], [5.31, 3.96, 2.32], [1.92, 1.21, 3.88], [5.56, 10.08, 1.81], [6.41, 5.41, 8.04], [0.52, 9.63, 0.74], [8.81, 5.71, 7.69], [10.48, 10.41, 3.14], [10.29, 2.07, 4.57], [9.92, 7.92, 6.05], [8.08, 6.28, 10.16], [5.32, 7.69, 2.97], [1.28, 6.61, 1.88], [3.03, 4.24, 5.8], [0.42, 10.18, 5.52], [8.47, 8.46, 2.91], [7.3, 6.61, 4.69], [2.39, 8.21, 9.61], [6.54, 9.65, 4.61], [4.07, 2.16, 7.44], [0.83, 1.57, 1.37], [8.81, 3.78, 3.37], [7.13, 2.36, 8.24], [5.74, 1.27, 5.84], [1.27, 7.15, 4.53], [5.01, 3.54, 10.27], [3.78, 8.48, 1.0], [4.33, 1.67, 3.57], [1.75, 7.69, 7.09], [1.28, 1.51, 9.49], [5.5, 4.47, 5.17], [3.47, 9.64, 3.35], [9.65, 1.64, 8.16], [9.72, 5.1, 1.29], [9.53, 6.32, 3.5], [5.98, 0.02, 9.92]], "Si": [[3.38, 0.5, 4.04], [4.12, 5.42, 5.13], [10.33, 5.37, 8.23], [3.72, 7.47, 10.33], [1.1, 7.92, 8.64], [9.96, 4.84, 2.95], [4.49, 0.75, 6.72], [0.48, 0.68, 4.4], [8.02, 6.93, 3.3], [2.92, 3.43, 7.26], [5.04, 0.51, 0.53], [7.62, 6.42, 8.57], [0.63, 7.03, 6.03], [3.59, 4.42, 10.15], [1.78, 6.04, 3.31], [4.54, 8.92, 2.33], [0.44, 2.51, 8.43], [8.1, 5.2, 0.78], [10.46, 0.25, 1.52], [8.7, 2.57, 4.48], [7.06, 0.41, 5.28], [8.29, 1.96, 7.19], [5.98, 3.33, 0.99], [2.1, 1.92, 0.29]]}}, "density": {"method": "The volume that VASP's r²SCAN+rVV10 gave after the learned potential's quench.", "known_error": "It was 4% from the measured density (root mean square) in 45 oxide glasses and dense films.", "g_per_cm3": 2.83}, "thermal_conductivity": {"method": "Calculated by the harmonic theory of Allen and Feldman, in r²SCAN+rVV10 without spin, by our plane-wave PAW DFT code. That relaxed the cell's atoms again at its volume, to 0.003 eV/Å, and found its force constants by perturbation theory, at 500 eV and Γ. They were interpolated to 4×4×4 wavevectors, with the long-ranged forces of the Born charges. A mode's diffusivity sums its couplings to the others by the heat flux, and we gave that sum's delta function a Gaussian's standard deviation of 1.5 meV, which is four spacings of the lower half of the modes. The modes have Bose–Einstein statistics, and the structure is frozen at every temperature. Anharmonicity, the long free paths of sound waves, any electrons' heat and a film's interfaces are left out.", "known_error": "It usually reads low, and it failed its check on films. For about 55 bulk oxide glasses at room temperature, it gave a median 0.8 of the measured value, and 0.65 to 1.1 for eight in ten. About a quarter of those were measured as diffusivities, which we multiplied by our own heat capacities. For 19 oxide and nitride films the median was 0.8 too, but that range was 0.5 to 1.6, and it predicted the changes between one laboratory's films no better than assuming none. In–Zn and In–Ga–Zn oxides read 0.45 to 0.75, and no oxide of Hf or Zr could be checked. Other temperatures are nearly unchecked, and the cold values can be much lower still, as Si₃N₄'s was at 100 K.", "at_300_k_w_per_m_k": 1.12, "along_x_y_and_z_at_300_k_w_per_m_k": [1.1, 1.18, 1.08], "by_temperature_w_per_m_k": {"100 K": 0.516, "150 K": 0.754, "200 K": 0.919, "250 K": 1.03, "300 K": 1.12, "400 K": 1.23, "500 K": 1.29, "600 K": 1.34}}, "dielectric_response": {"method": "Perturbation theory in r²SCAN+rVV10 by our DFT code, on a shifted 2×2×2 mesh, with the ions' part from the harmonic modes at Γ. One soft mode can dominate that part in a cell.", "known_error": "These weren't themselves checked against measurements. In 356 oxide cells both constants were a median 2% above those of a method in VASP, whose static constant erred by about 25% against measured oxides. That one was 1.6 to 1.8 times too high for five of nine films with much La or Zr, and only 0.4 to 0.6 of the four highest measured constants, those of Nb₂O₅, SrTa₂O₆, LaLuO₃ and a bismuth borate.", "electronic_dielectric_constant": 2.92, "static_dielectric_constant": 8.1, "mean_born_charges_e": {"Ca": 2.39, "Mg": 2.07, "N": -2.1, "O": -1.83, "Si": 3.08}}, "run_times": ["r²SCAN+rVV10 relaxation, perturbation theory with a field and Allen–Feldman sums in our DFT code (99 atoms): 431 s on 16 vCPUs (AMD EPYC)."]}